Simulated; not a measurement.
{"formula": "Cu2CdGeSe4", "space_group": "I-42m", "property": "surface energy and band edges", "of": {"face": "(1 0 1)", "termination": "half a plane of Cd, with Se at 0.69 Å beneath it as cut"}, "method": {"name": "r²SCAN on a slab, with HSE06 for the band edges that are marked so", "program": "dft", "known_error": "In our tests on ten faces, ionisation energies were on average 0.4 eV off in HSE06 and 0.8 in r²SCAN, and up to 1.1 and 1.7 too low (MgO), and seven faces' affinities 0.3 and 0.4 eV off on average, and up to 0.9 and 1.2; the surface energy is untested."}, "notes": ["The cut leaves half of one plane on each side, and a face that ends in a whole plane can have very different values.", "The cut breaks 5.5 Cd–Se (2.66 Å) and 5.5 Cu–Se (2.41 Å) bonds per nm², for the two new faces together.", "The slab is bare and stoichiometric. A learned potential (PET-OMat) chose its cut and starting positions, from which r²SCAN relaxed it, with its middle held. A reconstruction may have been missed.", "The remaining notes are on the crystal's structure and ground state.", "r²SCAN puts Cu's and Ag's filled d levels too high, so such a compound's gap is typically 0.6 to 1.1 eV too narrow, and can close."], "caution": "Some of these results are doubtful; see the notes after them.", "values": {"surface_energy_J_per_m2": 0.52, "ionisation_energy_eV": 4.89, "electron_affinity_eV": 4.73, "ionisation_energy_hse06_eV": 5.39, "electron_affinity_hse06_eV": 4.54, "gap_at_face_eV": 0.16, "tensile_surface_stress_averaged_over_directions_N_per_m": -0.3, "outer_atoms_move_out_from_slab_middle_A": {"Cd": -1.3}}, "structure": {"cell": {"a": 5.774, "c": 11.083}, "sites": [["Cu", "4d", 0, 0.5, 0.25], ["Cd", "2a", 0, 0, 0], ["Ge", "2b", 0, 0, 0.5], ["Se", "8i", 0.2306, 0.2306, 0.3647]], "relaxed_in": "r²SCAN", "starting_structure": "a calculated one from the Materials Project", "slab": {"atoms": 64, "thickness_A": 20.5, "surface_cell": {"a": 5.77, "b": 12.5, "gamma": 90.0}}}, "ground_state": {"method": "r²SCAN", "program": "dft", "energy_above_hull_meV_per_atom": 3, "magnetic_order": "none"}, "notes_on_the_results": {"notes": ["Relaxing moves Cd atoms by up to 1.3 Å, so the values are of a face that has rearranged, and may no longer end as it was cut.", "Another cut of this face gives 0.49 J/m², as the mean of its two sides.", "The remaining notes are on the crystal's structure and ground state.", "Learned potentials relaxed some other structures of this formula and put them higher, and DFT didn't calculate them, so one may still be lower."]}, "run_times": {"this_property": ["The learned potential PET-OMat, first guess at the structure, which DFT may not use (8 atoms): 9 s on 4 vCPUs (AMD EPYC).", "The learned potential PET-OMat, screening and relaxations of candidate slabs, 4 runs (at most 128 atoms): from 41 s (1 face) to 3.4 min (12 faces) on 16 vCPUs, summing to 6.0 min.", "r²SCAN relaxation in a fixed cell, 9 runs (cell with vacuum): from 60 s (24 atoms, 16 k-points, 4 steps) to 35 min (64 atoms, 12 k-points, 6 steps) on 16 vCPUs, summing to 1.7 h.", "r²SCAN single point, 9 runs: from 12 s (8 atoms, 175 k-points) to 9.3 min (8 atoms, 1,120 k-points) on 4 vCPUs (AMD EPYC), summing to 17 min.", "r²SCAN single point, 16 runs: from 45 s (16 atoms, 105 k-points) to 14 min (64 atoms, 15 k-points, cell with vacuum) on 16 vCPUs, summing to 63 min.", "r²SCAN single point (64 atoms, 48 k-points, cell with vacuum): 7.7 min on 32 vCPUs (AMD EPYC).", "r²SCAN single point with band energies, 3 runs (cell with vacuum): from 3.6 min (32 atoms, 25 k-points, bands at 28 k-points) to 22 min (64 atoms, 15 k-points, bands at 18 k-points) on 16 vCPUs, summing to 37 min.", "r²SCAN single point with band energies, 2 runs (8 atoms, bands at 1 k-point): 10 s (75 k-points) and 12 s (5×5×5 k-mesh) on 4 vCPUs (AMD EPYC).", "HSE06 single point with band energies, 2 runs (8 atoms, 75 k-points): 29 s (bands at 1 k-point) and 59 s (bands at 3 k-points) on 16 vCPUs (AMD EPYC).", "HSE06 single point, 3 runs: from 38 s (8 atoms, 75 k-points) to 16 min (24 atoms, 9 k-points, cell with vacuum) on 16 vCPUs, summing to 21 min.", "HSE06 single point, 2 runs (48 atoms, 6 k-points, cell with vacuum): 23 min to 2.7 h each on 32 vCPUs (AMD EPYC).", "Together these used 167 vCPU-hours.", "These runs were for 5 cuts of its faces together."]}}